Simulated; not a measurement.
{"formula": "Fe6B2P", "space_group": "Immm", "property": "plasma frequency and Fermi velocity", "method": {"name": "r²SCAN", "program": "The DFT code and BoltzTraP2 26.3.1", "known_error": "In our tests on 28 metals, its plasma frequencies missed the measured ones by 13% in the median and were mostly too high, most of all in the magnets Fe and FeSn, at 1.7 and 2.6 times the measured."}, "notes": ["BoltzTraP2 interpolated the bands from 1331 irreducible k-points. The sums over the Fermi surface are at 300 K, without spin–orbit coupling. The plasma frequency is Drude's, unscreened. All electrons are taken to have one mean free path λ, which isn't calculated. Correlations that make electrons heavier are left out.", "These are the figures of the magnetic order that is given, and can change much with that order.", "The remaining notes are on the crystal's structure and ground state.", "r²SCAN puts the magnetic metals Cr, Fe and Co too low in energy beside many of their compounds, so one that has been made can seem unstable, most of all where that element is among its competing phases.", "r²SCAN can give a metal moments that are too large, or that the real one lacks, and can choose the wrong order."], "structure": {"cell": {"a": 6.619, "b": 6.907, "c": 7.773}, "sites": [["Fe", "8l", 0, 0.2908, 0.2449], ["Fe", "8m", 0.2007, 0, 0.1748], ["Fe", "8n", 0.2868, 0.3081, 0], ["B", "4g", 0, 0.1364, 0], ["B", "4i", 0, 0, 0.3821], ["P", "2b", 0, 0.5, 0.5], ["P", "2d", 0.5, 0, 0.5]], "relaxed_in": "r²SCAN", "starting_structure": "a calculated one from the Alexandria database"}, "values": {"plasma_frequency_eV": 3.4, "rms_fermi_velocity_1e5_m_per_s": 2.84, "resistivity_times_mean_free_path_1e-16_ohm_m2": 15.6, "lowest_plasma_frequency_eV": 3.13, "highest_plasma_frequency_eV": 3.67, "resistivity_times_mean_free_path_along_best_axis_1e-16_ohm_m2": 14.8, "resistivity_times_mean_free_path_along_worst_axis_1e-16_ohm_m2": 16.3, "spin_polarisation_of_current_percent": 72}, "ground_state": {"method": "r²SCAN", "program": "dft", "energy_above_hull_meV_per_atom": 104, "magnetic_order": "ferromagnetic"}, "notes_on_the_results": {"notes": ["The plasma frequency is 3.67 eV along b, 3.39 along c and 3.13 along a, with a root mean square of 3.40.", "The resistivity times λ is 14.8 × 10⁻¹⁶ Ω m² along b, 15.9 along a and 16.3 along c, with a harmonic mean of 15.6.", "The mean plasma frequency is 3.15 eV for the majority spin and 1.28 eV for the minority spin, which add in squares. In these sums the two spins have 0.18 and 0.36 states per eV and atom, with root-mean-square velocities of 4.60 and 1.31 × 10⁵ m/s. With one relaxation time, the current's spin polarisation is 72%, in favour of the majority spin."]}, "run_times": {"this_property": ["r²SCAN single point with band energies, 15 runs (18 atoms, 8×8×8 k-mesh, spin-polarised): from 25 s to 2.8 min (both of those: bands at 160 k-points) on 16 vCPUs, summing to 15 min.", "BoltzTraP2, band interpolation and Boltzmann transport, 4 runs (18 atoms): from 6 s (18 bands, 77 irreducible k-points) to 15 s (19 bands, 1,331 irreducible k-points) on 4 vCPUs (AMD EPYC), summing to 37 s.", "Together these used 4.0 vCPU-hours."]}}